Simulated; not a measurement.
{"formula": "Cs2LiIrF6", "space_group": "Fm-3m", "property": "relaxed structure and formation energy", "method": {"name": "r²SCAN", "program": "our DFT code", "known_error": "On oxides and halides in our tests, it missed measured formation enthalpies by 0.07 eV per atom and volumes by 1% on average. Its competing phases and elements may have used any of our builds. Put on one zero, their energies agreed within 0.13 meV per atom in nine of ten, but about one magnetic run in fifty ended in another state."}, "notes": ["A learned potential took the relaxation's first steps, and DFT finished it. No distortion of lower symmetry was looked for, except any that an order of spins or orbitals brings, so the crystal may be unstable against one.", "The values with spin–orbit coupling rest on a further run, with no atom moved. All the others leave it out. In our tests on six compounds, our DFT code and VASP differed by 0.01 eV per atom on average in the coupling's effect on the formation energy.", "The hull is built from a list of measured and predicted phases of these elements, in the same method. Most of those were relaxed by a learned potential and then loosely by DFT, which in a few left the potential's cell as it was.", "In our tests the cohesive energies of 22 transition metals missed by 0.4 eV per atom on average, and a compound carries its elements' errors in proportion.", "The formation energy is relative to bcc Cs, bcc Li, fcc Ir and F₂ molecules.", "Our list of phases has no other structure of this formula, so none was compared.", "In our tests on compounds of Rh, Ir, Pd, Pt or Au with oxygen or a halogen, the gap in r²SCAN was typically 30 to 50% narrower than HSE06's, which may itself be too wide.", "With spin–orbit coupling a gap in r²SCAN is usually too narrow, so it needn't be nearer the real one than the gap without."], "values": {"formation_energy_eV_per_atom": -2.516, "energy_above_hull_meV_per_atom": 56, "cohesive_energy_eV_per_atom": 4.05, "band_gap_eV": 2.77, "gap_is_direct": true, "least_direct_gap_eV": 2.77, "density_g_per_cm3": 6.11, "volume_Å3_per_atom": 15.75, "magnetic_order": "none", "formation_energy_with_spin_orbit_eV_per_atom": -2.528, "band_gap_with_spin_orbit_eV": 2.48, "least_direct_gap_with_spin_orbit_eV": 2.48, "dimensions_of_bonding": 3, "is_polar": false, "nearest_neighbours_Å": {"Ir–F": 2.04, "Li–F": 2.25, "Cs–F": 3.03}, "neighbours": {"Cs": "12 F at 3.03 Å [CsF₁₂ cuboctahedron]", "Li": "6 F at 2.25 Å [LiF₆ octahedron]", "Ir": "6 F at 2.04 Å [IrF₆ octahedron]", "F": "1 Ir at 2.04 Å, 1 Li at 2.25 Å and 4 Cs at 3.03 Å"}, "shortest_distances_of_other_pairs_Å": {"Cs–Li": 3.71, "Cs–Ir": 3.71}, "lowest_mixture_of_other_formulas": [{"formula": "Cs2IrF6", "space_group": "P-3m1", "share_of_atoms": 0.675, "formation_energy_eV_per_atom": -2.447, "structure_is_from": "the Materials Project"}, {"formula": "CsLiF2", "space_group": "C2/c", "share_of_atoms": 0.2, "formation_energy_eV_per_atom": -3.019, "structure_is_from": "the Materials Project"}, {"formula": "LiF", "space_group": "Fm-3m", "share_of_atoms": 0.1, "formation_energy_eV_per_atom": -3.171, "structure_is_from": "the Materials Project"}, {"formula": "Ir", "share_of_atoms": 0.025}], "energy_above_that_mixture_meV_per_atom": 56}, "structure": {"cell": {"a": 8.572}, "sites": [["Cs", "8c", 0.25, 0.25, 0.25], ["Li", "4a", 0, 0, 0], ["Ir", "4b", 0.5, 0.5, 0.5], ["F", "24e", 0.2621, 0, 0]], "relaxed_in": "r²SCAN", "before_relaxation": {"source": "a calculated one from the Open Quantum Materials Database", "space_group": "Fm-3m", "cell": {"a": 8.37}, "sites": [["Cs", "8c", 0.25, 0.25, 0.25], ["Li", "4a", 0, 0, 0], ["Ir", "4b", 0.5, 0.5, 0.5], ["F", "24e", 0.2556, 0, 0]]}}, "notes_on_the_results": {"notes": ["Through its 6 F, Li shares corners with 6 Ir. Through its 6 F, Ir shares corners with 6 Li. That count leaves out Cs.", "No moments survive from a start with parallel spins.", "The band gap is direct, at X."]}, "run_times": {"relaxation_and_ground_state": ["The learned potential PET-MAD, first guess at the structure, which DFT may not use (10 atoms): 13 s on 4 vCPUs (Intel Xeon).", "Our DFT code, r²SCAN single point, 3 runs (10 atoms): from 4 s (4×4×4 k-mesh) to 5 s (6×6×6 k-mesh) on 4 vCPUs (Intel Xeon), summing to 14 s.", "Our DFT code, r²SCAN relaxation (10 atoms, 4×4×4 k-mesh, 5 steps): 5 s on 4 vCPUs (Intel Xeon).", "Our DFT code, r²SCAN single point with band energies, 3 runs (10 atoms, 4×4×4 k-mesh): from 4 s (bands at 11 k-points) to 5 s (bands at 32 k-points) on 4 vCPUs (Intel Xeon), summing to 13 s.", "Our DFT code, r²SCAN+SOC single point with band energies (10 atoms, 4×4×4 k-mesh, bands at 7 k-points): 7 s on 4 vCPUs (Intel Xeon).", "Our DFT code, r²SCAN+SOC single point with band energies (10 atoms, 4×4×4 k-mesh, with a search for the band edges over many further k-points): 6 s on 16 vCPUs (Intel Xeon).", "Together these used 5.1 vCPU-minutes."]}}